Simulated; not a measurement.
{"material": "amorphous SiO₂/largely crystalline HfO₂ with an oxide layer of 75% Ba and 25% Ag", "family": "dipole layers between amorphous silica and largely crystalline hafnia", "design": {"dopant": "Ba", "codopant": "Ag", "share": 25}, "added_cations_1e14_per_cm2": {"Ag": 1.81, "Ba": 5.44}, "method": "Learned potentials made this structure. NEP89 quenched the two films, and PET-MAD relaxed them, and then, with every mass set to 25 u, melted the middle of the stack at 5000 K, held it at 3200 K for 4.5 ps, cooled it to 1400 K in 9 ps and then to 100 K, and relaxed it. r²SCAN at 500 eV (PAW, Γ point, dipole correction) then relaxed it for up to 12 steps, towards 0.12 eV/Å. Atoms tagged 0 stayed where the potentials put them, and those tagged 2 moved as one body. The undoped stacks' and crystalline oxides' values were calculated beforehand in the DFT code, with the same PAW files. A threshold shift is the vacuum step of a blank, which is the same stack with a layer of HfO₂, less this stack's.", "check_against_measurements": "This method missed its check: for six elements, differences between mean shifts were 0.32 V off, where 0.25 was allowed and predicting no change gives 0.44. That supports a large change's direction, and not its size. The other quantities are unchecked. No measured shift was compared for Ag. No measured shift was compared for Ba.", "limits": "There is no silicon channel, gate metal or fixed charge, and the layer was put at the interface by hand. The potentials have no explicit long-range electrostatics. PET-MAD's energies favour large dipoles more than r²SCAN's do, so it probably exaggerates differences between layers. The slab's free faces can set its gap. The melt's height is fixed by an assumed volume for each oxide, which the added thickness mostly repeats.", "note": "This is one small glass. Its step scatters from glass to glass by 0.6 to 1.2 V, depending on the layer, so only the mean of many is a prediction. A state's shares are as the DFT code divides it among the atoms, and another division would give other shares.", "zero_of_the_shifts": "The blank only adds HfO₂ to HfO₂, which should shift nothing, yet its vacuum step lies 0.26 ± 0.05 V from that of the stack with no layer, for an unknown cause. So the zero of these shifts is unsure by about that much, and those from the blank were mostly more negative than the measured ones.", "threshold_shift_of_all_cells_V": {"mean": -1.365, "standard_error": 0.095, "cells": 126, "mean_from_the_stack_with_no_layer": -1.102}, "r2SCAN": {"vacuum_step_hafnia_less_silica_eV": 0.992, "slab_gap_eV": 2.825, "highest_filled_state_shares": {"Si": 0.0, "O": 0.95, "Hf": 0.04, "Ag": 0.0, "Ba": 0.0}, "lowest_empty_state_shares": {"Si": 0.13, "O": 0.55, "Hf": 0.01, "Ag": 0.25, "Ba": 0.06}, "threshold_shift_V": -3.134, "largest_force_left_eV_per_angstrom": 0.451, "dopants": {"Ag": {"effective_coordination_number": 3.18, "oxygen_bond_angstrom": 2.283, "share_of_its_oxygens_on_Si": 0.8, "share_of_its_oxygens_on_Hf": 0.4}, "Ba": {"effective_coordination_number": 5.53, "oxygen_bond_angstrom": 2.66, "share_of_its_oxygens_on_Si": 0.46, "share_of_its_oxygens_on_Hf": 0.67}}, "Si_O_Si_bridges": 43, "oxygens_on_one_Si": 10, "O_O_bonds": 0}, "structure_from_the_learned_potentials": {"cell_angstrom": [10.5, 10.5, 29.0], "elements": "Si Si O O O Si O Si Si O O Si O O Si O O O O O O Si O O Si Si Si Si O O O Si O O O O Si O Si O O O O O Si O O O Si O O Si O Si O O Si O O O Si O Si O O O O O Si O Si O Hf O Hf O O O O O O O O O Hf Hf Hf Hf O O O O O O O Hf Hf Hf O O O O O Hf Hf O O O O Hf O Hf O O O Hf O Hf Hf O Hf O O Hf O O O O Hf Hf Hf O Hf O O O O O Hf O Hf O O O Ag O Ba O Ba Ba O O Ba O Ba Ba O O Ag", "tags": "110100111011100001001011010000100110001000000011011111000101111100111011111111111121212121222112112221222221222212122122121212212121112121111222111111111111111", "positions_angstrom": [[7.099, 5.126, 9.525], [5.338, 8.638, 9.886], [6.332, 1.3, 5.043], [4.196, 4.558, 13.035], [5.314, 8.679, 8.25], [4.929, 1.329, 5.897], [5.442, 2.246, 12.468], [4.074, 4.329, 9.704], [0.509, 7.802, 10.846], [9.841, 3.925, 6.77], [3.716, 3.11, 10.715], [6.664, 2.408, 13.56], [1.662, 5.194, 13.852], [1.359, 10.039, 5.29], [8.41, 9.022, 7.237], [3.289, 8.158, 5.47], [5.456, 6.79, 6.266], [3.027, 5.499, 10.09], [3.045, 9.826, 7.482], [9.927, 9.384, 6.808], [4.089, 7.691, 10.264], [8.284, 3.799, 7.232], [7.803, 5.422, 10.964], [9.687, 5.072, 12.828], [10.483, 0.13, 5.935], [8.538, 4.32, 11.967], [7.74, 1.018, 5.817], [6.879, 6.454, 6.961], [4.402, 2.863, 5.977], [0.426, 1.409, 6.805], [0.082, 0.032, 13.425], [3.821, 6.833, 6.249], [3.861, 0.31, 5.206], [6.153, 2.478, 15.087], [0.475, 1.366, 11.027], [8.003, 7.577, 6.632], [0.567, 2.962, 7.196], [3.082, 6.84, 7.727], [0.234, 2.902, 10.476], [7.867, 2.301, 6.804], [8.279, 9.181, 8.829], [9.19, 0.723, 5.064], [6.716, 6.516, 8.58], [3.444, 5.372, 5.622], [4.472, 10.071, 8.256], [1.948, 3.514, 6.622], [0.83, 9.334, 11.286], [4.609, 10.187, 9.905], [2.856, 9.693, 5.852], [7.464, 3.788, 13.044], [5.657, 4.567, 9.958], [2.917, 6.913, 9.336], [6.715, 8.54, 10.737], [10.337, 0.078, 11.867], [8.104, 3.951, 8.823], [0.556, 2.949, 8.814], [3.469, 4.04, 6.572], [9.394, 7.697, 10.608], [7.447, 10.14, 6.599], [2.978, 2.189, 13.187], [4.021, 3.092, 12.384], [1.447, 7.548, 9.55], [0.807, 5.188, 12.521], [9.201, 3.194, 10.999], [3.98, 4.497, 8.077], [5.157, 0.792, 7.43], [1.058, 4.055, 11.326], [8.845, 10.155, 11.263], [4.423, 8.559, 15.087], [7.414, 4.981, 6.536], [8.317, 8.902, 10.391], [7.703, 1.175, 13.438], [7.605, 6.503, 19.738], [0.727, 7.914, 18.26], [7.554, 1.333, 19.722], [5.496, 8.847, 16.293], [9.319, 9.031, 16.401], [3.839, 2.619, 18.244], [5.804, 0.142, 19.913], [3.327, 7.321, 15.254], [5.874, 2.598, 20.253], [9.378, 2.675, 20.318], [2.353, 9.609, 23.948], [4.022, 7.907, 18.386], [2.351, 2.924, 22.423], [2.186, 3.866, 18.397], [5.85, 8.173, 22.429], [9.378, 9.174, 18.437], [4.101, 6.77, 21.943], [5.864, 7.994, 20.28], [9.353, 9.605, 23.953], [7.601, 9.292, 22.136], [2.35, 1.548, 23.895], [2.936, 4.302, 16.489], [2.356, 0.173, 20.172], [4.103, 0.259, 23.52], [2.364, 9.236, 18.785], [9.392, 3.986, 18.726], [2.352, 6.799, 23.898], [0.602, 9.292, 22.133], [0.604, 6.771, 21.942], [9.33, 0.176, 19.887], [0.601, 4.042, 22.13], [5.851, 2.925, 22.423], [7.602, 0.258, 23.521], [2.349, 4.357, 23.95], [7.6, 6.772, 21.942], [7.511, 7.929, 18.299], [4.1, 1.521, 21.939], [7.602, 5.508, 23.522], [0.604, 1.52, 21.937], [9.352, 2.924, 22.423], [9.4, 7.903, 20.152], [5.853, 4.353, 23.952], [3.974, 10.443, 18.159], [4.101, 5.508, 23.524], [7.603, 1.52, 21.938], [5.781, 9.214, 18.468], [0.602, 5.508, 23.521], [9.352, 6.795, 23.896], [0.591, 1.281, 19.792], [4.102, 4.043, 22.135], [5.799, 5.522, 19.557], [9.352, 8.174, 22.427], [7.518, 10.427, 18.095], [4.105, 9.295, 22.132], [9.352, 1.544, 23.892], [0.537, 2.628, 18.209], [2.353, 8.175, 22.426], [4.133, 1.388, 19.803], [0.602, 0.259, 23.519], [9.35, 5.391, 20.196], [4.208, 6.632, 19.893], [8.002, 2.554, 18.116], [5.851, 9.602, 23.957], [2.299, 7.911, 20.348], [9.352, 4.355, 23.95], [2.253, 2.731, 20.249], [3.531, 5.344, 14.912], [0.504, 5.158, 18.224], [0.607, 6.554, 19.756], [5.853, 1.543, 23.89], [7.602, 4.043, 22.133], [5.849, 6.794, 23.898], [5.803, 6.196, 12.922], [2.589, 5.438, 19.606], [3.168, 10.443, 12.252], [3.383, 9.792, 14.782], [7.494, 7.041, 15.912], [5.915, 3.974, 17.447], [0.955, 6.747, 11.966], [0.723, 10.394, 18.181], [0.892, 8.513, 15.11], [5.331, 8.289, 13.712], [3.727, 1.58, 15.841], [8.585, 1.008, 15.924], [5.43, 5.537, 15.387], [8.046, 5.346, 17.999], [6.622, 9.91, 13.451]]}, "structure_after_r2SCAN": {"cell_angstrom": [10.5, 10.5, 29.0], "elements": "Si Si O O O Si O Si Si O O Si O O Si O O O O O O Si O O Si Si Si Si O O O Si O O O O Si O Si O O O O O Si O O O Si O O Si O Si O O Si O O O Si O Si O O O O O Si O Si O Hf O Hf O O O O O O O O O Hf Hf Hf Hf O O O O O O O Hf Hf Hf O O O O O Hf Hf O O O O Hf O Hf O O O Hf O Hf Hf O Hf O O Hf O O O O Hf Hf Hf O Hf O O O O O Hf O Hf O O O Ag O Ba O Ba Ba O O Ba O Ba Ba O O Ag", "tags": "110100111011100001001011010000100110001000000011011111000101111100111011111111111121212121222112112221222221222212122122121212212121112121111222111111111111111", "positions_angstrom": [[7.08, 5.107, 9.525], [5.272, 8.602, 9.885], [6.332, 1.3, 5.043], [4.138, 4.275, 12.515], [5.314, 8.679, 8.25], [4.929, 1.329, 5.897], [5.53, 2.032, 12.016], [4.061, 4.263, 9.671], [0.4, 7.645, 10.774], [9.841, 3.925, 6.77], [3.693, 2.863, 10.348], [6.476, 2.27, 13.337], [1.664, 5.024, 13.747], [1.359, 10.039, 5.29], [8.41, 9.022, 7.237], [3.289, 8.158, 5.47], [5.456, 6.79, 6.266], [2.999, 5.416, 10.086], [3.045, 9.826, 7.482], [9.927, 9.384, 6.808], [4.006, 7.658, 10.22], [8.284, 3.799, 7.232], [7.799, 5.348, 10.964], [9.655, 4.892, 12.814], [10.483, 0.13, 5.935], [8.491, 4.175, 11.929], [7.74, 1.018, 5.817], [6.879, 6.454, 6.961], [4.402, 2.863, 5.977], [0.426, 1.409, 6.805], [0.18, 0.069, 13.272], [3.821, 6.833, 6.249], [3.861, 0.31, 5.206], [5.51, 2.468, 14.583], [0.397, 1.216, 10.814], [8.003, 7.577, 6.632], [0.567, 2.962, 7.196], [3.082, 6.84, 7.727], [0.199, 2.79, 10.426], [7.867, 2.301, 6.804], [8.279, 9.181, 8.829], [9.19, 0.723, 5.064], [6.716, 6.516, 8.58], [3.444, 5.372, 5.622], [4.472, 10.071, 8.256], [1.948, 3.514, 6.622], [0.727, 9.179, 11.174], [4.565, 10.153, 9.903], [2.856, 9.693, 5.852], [7.389, 3.622, 12.94], [5.631, 4.574, 9.955], [2.865, 6.824, 9.327], [6.665, 8.45, 10.687], [10.324, -0.018, 11.748], [8.104, 3.951, 8.823], [0.556, 2.949, 8.814], [3.469, 4.04, 6.572], [9.291, 7.569, 10.535], [7.447, 10.14, 6.599], [3.002, 1.837, 12.776], [4.046, 2.743, 11.995], [1.353, 7.372, 9.494], [0.769, 5.027, 12.455], [9.169, 3.076, 10.946], [3.98, 4.497, 8.077], [5.157, 0.792, 7.43], [1.038, 3.907, 11.28], [8.79, 10.036, 11.284], [4.41, 8.254, 14.728], [7.414, 4.981, 6.536], [8.255, 8.819, 10.376], [7.561, 1.095, 13.531], [7.714, 6.243, 19.157], [0.865, 7.662, 17.651], [7.699, 1.103, 19.125], [5.651, 8.516, 15.745], [9.445, 8.722, 15.856], [3.929, 2.353, 17.712], [5.966, -0.1, 19.334], [3.512, 6.887, 14.816], [6.016, 2.368, 19.612], [9.516, 2.446, 19.7], [2.474, 9.388, 23.337], [4.125, 7.672, 17.768], [2.471, 2.704, 21.812], [2.313, 3.649, 17.909], [5.971, 7.953, 21.817], [9.448, 8.928, 17.89], [4.222, 6.55, 21.331], [5.972, 7.761, 19.667], [9.473, 9.384, 23.342], [7.721, 9.072, 21.525], [2.471, 1.328, 23.284], [3.131, 4.073, 16.061], [2.476, -0.048, 19.559], [4.224, 0.039, 22.909], [2.495, 9.023, 18.175], [9.518, 3.76, 18.123], [2.472, 6.578, 23.287], [0.722, 9.072, 21.522], [0.725, 6.551, 21.33], [9.477, -0.057, 19.298], [0.722, 3.822, 21.519], [5.972, 2.705, 21.812], [7.723, 0.038, 22.91], [2.47, 4.137, 23.338], [7.72, 6.552, 21.331], [7.642, 7.678, 17.731], [4.221, 1.301, 21.328], [7.722, 5.288, 22.91], [0.724, 1.3, 21.326], [9.472, 2.704, 21.811], [9.528, 7.664, 19.552], [5.973, 4.133, 23.341], [4.136, 10.201, 17.597], [4.222, 5.288, 22.912], [7.723, 1.3, 21.327], [5.926, 8.979, 17.897], [0.723, 5.288, 22.909], [9.472, 6.575, 23.284], [0.721, 1.054, 19.194], [4.222, 3.822, 21.524], [5.904, 5.295, 18.949], [9.472, 7.954, 21.816], [7.675, 10.173, 17.52], [4.225, 9.074, 21.52], [9.472, 1.324, 23.28], [0.684, 2.388, 17.566], [2.473, 7.954, 21.814], [4.294, 1.117, 19.23], [0.723, 0.039, 22.908], [9.468, 5.153, 19.6], [4.324, 6.417, 19.29], [8.172, 2.303, 17.501], [5.971, 9.382, 23.346], [2.412, 7.704, 19.73], [9.473, 4.135, 23.339], [2.331, 2.512, 19.669], [3.78, 4.95, 14.449], [0.639, 4.932, 17.638], [0.731, 6.324, 19.184], [5.973, 1.322, 23.279], [7.723, 3.822, 21.522], [5.969, 6.573, 23.287], [5.805, 6.119, 12.566], [2.688, 5.229, 19.08], [3.064, 9.972, 12.224], [3.198, 9.355, 14.742], [7.687, 6.764, 15.379], [6.027, 3.647, 16.938], [0.838, 6.604, 11.913], [0.852, 10.178, 17.55], [1.019, 7.602, 15.007], [5.066, 8.272, 13.192], [3.287, 1.297, 15.484], [9.207, 0.77, 15.484], [5.674, 5.324, 14.785], [8.172, 5.106, 17.396], [6.483, 9.831, 13.376]]}, "run_times": ["melt and quench of 2 cells with the learned potential PET-MAD, 64 runs (159 atoms): 2,078 to 5,082 s each on 4 vCPUs (AMD EPYC, Intel Xeon).", "r²SCAN relaxation, 126 runs (159 atoms): 127 to 819 s each on 16 vCPUs (AMD EPYC, Intel Xeon).", "HSE06 single point, 4 runs (159 atoms): 568 to 1,014 s each on 16 vCPUs (AMD EPYC, Intel Xeon)."]}